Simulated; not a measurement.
{"formula": "Na2CoCl4", "space_group": "Pnma", "property": "a calculation that gave no result", "of": {"calculation": "magnetocrystalline anisotropy", "settings": {"functional": "r2SCAN", "self-consistent": false}}, "method": {"name": "magnetocrystalline anisotropy, for the crystal as relaxed in r²SCAN+U (U = 2.3 eV on Co)", "program": "dft"}, "notes": ["The remaining notes are on the crystal's structure and ground state.", "In our tests on five chlorides and bromides, the gap in r²SCAN with a U was up to 1.5 eV too narrow.", "r²SCAN+U can choose the wrong magnetic order, or give one to a crystal that really has none."], "caution": "The crystal's structure or ground state is in some doubt; see the notes after the results.", "structure": {"cell": {"a": 13.681, "b": 8.031, "c": 6.403}, "sites": [["Na", "4a", 0, 0, 0], ["Na", "4c", 0.2308, 0.25, 0.4912], ["Co", "4c", 0.4089, 0.25, 0.9102], ["Cl", "4c", 0.0631, 0.25, 0.7321], ["Cl", "4c", 0.4089, 0.25, 0.2646], ["Cl", "8d", 0.1658, 0.5247, 0.2598]], "relaxed_in": "r²SCAN+U (U = 2.3 eV on Co)", "starting_structure": "a calculated one from the Materials Project"}, "ground_state": {"method": "r²SCAN+U", "program": "dft", "energy_above_hull_meV_per_atom": 6, "magnetic_order": "antiferromagnetic", "kind_of_order_is_decided_in_this_method": false}, "notes_on_the_results": {"notes": ["The anisotropy is not settled, since the spins' response to spin–orbit coupling comes out unstable. An unstable response may be the method's fault, or the calculated collinear order may be no minimum.", "The remaining notes are on the crystal's structure and ground state.", "The magnetic order is undecided, since the lowest states are too close to rank with confidence.", "The gap depends on the order: in r²SCAN+U and on the same k-points, another state, with a net moment of 3.0 μB per formula unit, has a gap that is 0.11 eV narrower."]}, "run_times": {"this_calculation": ["r²SCAN single point with force-theorem magnetic anisotropy, stopped by an error, 3 runs (28 atoms, 18 k-points, spin-polarised): 2.9 to 5.0 min each on 16 vCPUs (AMD EPYC), summing to 11 min."]}}